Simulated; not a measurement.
{"formula": "NdCuS2", "space_group": "P2_1/c", "property": "point defect", "of": {"defect": "S vacancy", "site": ["S", "4e", 0.4128, 0.1154, 0.7239]}, "method": {"name": "HSE06 supercell at one k-point, with the atoms held where r²SCAN left them after a search in PBEsol, and corrected for its size", "program": "VASP 6.6.1, with our DFT code for the band gap and the permittivities, and pydefect 0.10.1 for the correction", "known_error": "Seven anion vacancies' levels were 0.5 eV from measured ones on average."}, "notes": ["Charges from +2 to −2 were calculated, in a supercell of 48 atoms whose images lie 9.7 Å apart. There, at one mean-value k-point, away from Γ, VASP relaxed twelve defect structures with PBEsol, and then, with r²SCAN, the best at each charge that the defect held. A relaxation stops, often at its first step in the second functional, once it is predicted to gain under 4 meV more in the first or 8 meV in the second, and that gain is counted. One that runs out of steps may have up to 50 meV left. The size correction (after Kumagai and Oba) uses a static permittivity of 16.0 to 19.3 by axis. Of two sites it is on the one that is lowest at a charge of +2, by 0.02 eV in PBEsol. Its other charges were started only there, and on another site its levels may differ.", "Only the nearest neighbours are listed, so longer bonds may be left out.", "The remaining notes are on the crystal's structure and ground state.", "Nd is calculated as trivalent, with its 4f electrons held in the core, so their moment and levels are left out. Its PAW file is pslibrary's, regenerated with an added f projector that was set by agreement with VASP.", "r²SCAN puts Cu's and Ag's filled d levels too high, so such a compound's gap is typically 0.6 to 1.1 eV too narrow, and can close."], "caution": "Some of these results are doubtful; see the notes after them.", "structure": {"cell": {"a": 6.522, "b": 7.19, "c": 6.863, "beta": 97.74}, "sites": [["Nd", "4e", 0.191, 0.0514, 0.3013], ["Cu", "4e", 0.4232, 0.6594, 0.4465], ["S", "4e", 0.0861, 0.7256, 0.4983], ["S", "4e", 0.4128, 0.1154, 0.7239]], "relaxed_in": "r²SCAN", "starting_structure": "a measured one from the Crystallography Open Database"}, "values": {"host_band_gap_eV": 2.07, "stable_charges": [2, 0, -1], "transition_levels": [{"charges": "+2/0", "above_valence_band_eV": 1.07, "below_conduction_band_eV": 1.0}, {"charges": "0/-1", "above_valence_band_eV": 1.97, "below_conduction_band_eV": 0.09}]}, "ground_state": {"method": "r²SCAN", "program": "our DFT code", "energy_above_hull_meV_per_atom": 0, "magnetic_order_without_4f_moments": "none"}, "notes_on_the_results": {"notes": ["VASP then ran HSE06 on five of the defect's structures and on the perfect cell, with the atoms held. Those are the states that were stable in r²SCAN or might become so, and the hybrid hasn't tested any other charge. The valence-band top is the perfect cell's highest level, moved by r²SCAN's step from its k-point to the true top, and the gap of 2.1 eV is HSE06's by our DFT code. The 4f electrons of Nd are held in the core, so any band edge, level or trapping that they would bring is left out.", "As the Fermi level rises through the gap, the defect's charge goes from +2 to 0, then −1. (+2/0) lies 1.07 eV above the valence-band top and 1.00 eV below the conduction-band bottom. It takes more than one electron at once (negative U), and there the charge +1 lies 0.16 eV higher. (0/−1) lies 1.97 eV above the valence-band top and 0.09 eV below the conduction-band bottom.", "Counting from the valence-band top, the study from r²SCAN's energies, in the same gap, has (+2/0) at 1.02 eV; (0/−1) at 1.90 eV; (−1/−2) at 2.00 eV.", "At a charge of +2, one Cu atom nearby moves 1.2 Å away from the site, and then has 4 S at 2.23 to 2.49 Å. At a charge of 0, its 3 nearest Cu (at first 2.34 to 2.49 Å away) move by 0.2 to 0.6 Å inwards. At a charge of −1, with one unpaired electron and 53% of the atoms' spin on two Nd and three Cu, its 3 nearest Cu (at first 2.34 to 2.49 Å away) move by 0.2 to 0.7 Å inwards.", "The level (0/−1) lies so near the conduction-band bottom that the charge −1 may not be stable.", "The remaining notes are on the crystal's structure and ground state.", "Learned potentials relaxed some other structures of this formula and put them higher, and DFT didn't calculate them, so one may still be lower."]}, "run_times": {"this_property": ["Our DFT code, r²SCAN single point (16 atoms, 36 k-points): 8 s on 4 vCPUs (AMD EPYC 9R45).", "Our DFT code, HSE06 single point with band energies (16 atoms, 54 k-points, bands at 1 k-point): 3.1 min on 16 vCPUs (AMD EPYC).", "Our DFT code, r²SCAN single point with band energies (16 atoms, 60 k-points, bands at 4 k-points): 22 s on 4 vCPUs (AMD EPYC).", "Our DFT code, r²SCAN DFPT Γ-point phonons, permittivity and Born charges with their ground state (16 atoms, 90 k-points, 384-point k-mesh for the field's response in a reduced basis): 13 min on 16 vCPUs (AMD EPYC).", "pydefect, finite-size charge corrections, 18 runs: 2 to 3 s each on 4 vCPUs (AMD EPYC), summing to 42 s.", "Its runs, timed or not, include those on the perfect crystal, and the semilocal search for the defect's structures."]}}